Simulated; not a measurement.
{"formula": "LaTi(PO4)2", "space_group": "C2", "property": "lattice thermal conductivity", "of": {"temperature_K": 600}, "method": {"name": "the phonons' Boltzmann equation with three-phonon, four-phonon and isotope scattering but none by spins, and wave-like tunnelling between branches, on forces from r²SCAN+U", "program": "The DFT code, phono3py 4.13 and FourPhonon 1.3, with our own scripts for the force constants", "known_error": "In our test of r²SCAN near 300 K on 7 crystals with such strongly damped phonons, it was typically a factor of 1.4 from the measured value, and mostly too low. None of those was a metal or a magnet, or held hydrogen."}, "notes": ["The crystal is taken as perfectly ordered, and any mixing of its elements on one kind of site, as in a solid solution, would usually lower the conductivity, and greatly if their masses differ widely.", "The conductivity is a mean over directions, for the perfect lattice as it is at 0 K, whether or not that survives to this temperature.", "The force constants were fitted to the forces in 70 randomly displaced supercells, with Born charges found by perturbation theory with PBEsol+U, on the crystal as relaxed in that, with a U of 4 eV on Ti.", "The strongest bonds set the cubic forces' share, which says little of a loosely held atom.", "The carriers' medians are weighted by the heat that each mode carries, and that of the free path needn't be the product of the other two. These medians follow whichever modes still carry the heat, so more scattering can raise them.", "Branches are counted from the lowest at each wavevector.", "The phonons' mesh has 630 wavevectors, and a listed mode's share of the heat is that of all its equivalent wavevectors together. The modes nearest Γ also stand for the longer waves that the mesh misses, so their shares, and those of the lowest frequencies, depend on the mesh. The four-phonon rates are sampled at random, so the lifetime and share of a mode that is scattered mostly that way can be far off.", "Tunnelling between branches is in the conductivity, and is left out of the shares of the heat and of the medians.", "The heat capacity and the diffusivity too are the vibrations' alone.", "Wavevectors q are in the reciprocal axes of the conventional cell.", "The remaining notes are on the crystal's structure and ground state.", "r²SCAN+U can choose the wrong magnetic order, or give one to a crystal that really has none.", "A U can give moments to a compound with one d electron that really has none, as it does the metal SrVO₃, and VO₂, whose ions really pair."], "caution": "Some of these results are doubtful; see the notes after them.", "structure": {"cell": {"a": 8.006, "b": 5.265, "c": 7.361, "beta": 93.81}, "sites": [["La", "2a", 0, 0, 0], ["Ti", "2b", 0, 0.9575, 0.5], ["P", "4c", 0.1325, 0.4532, 0.2735], ["O", "4c", 0.0076, 0.2316, 0.2935], ["O", "4c", 0.0427, 0.7129, 0.2741], ["O", "4c", 0.2026, 0.4109, 0.0858], ["O", "4c", 0.2371, 0.9418, 0.5677]], "relaxed_in": "r²SCAN+U (U = 1.4 eV on Ti)", "starting_structure": "a calculated one from the Alexandria database"}, "values": {"conductivity_W_per_m_K": 1.7, "conductivity_by_axis_W_per_m_K": {"a": 1.6, "b": 2.0, "c": 1.6}, "principal_conductivities_W_per_m_K": [1.5, 1.7, 2.0], "isotopically_pure_conductivity_W_per_m_K": 1.7, "conductivity_in_100_nm_grains_W_per_m_K": 1.6, "conductivity_by_axis_within_one_100_nm_grain_W_per_m_K": {"a": 1.5, "b": 1.9, "c": 1.4}, "frequency_below_which_heat_is_carried_in_100_nm_grains_cm-1": {"50%": 79, "90%": 463}, "percent_of_heat_by_the_lowest_three_branches_in_100_nm_grains": 58, "lattice_thermal_diffusivity_mm2_per_s": 0.62, "isochoric_heat_capacity_MJ_per_m3_K": 2.79, "heat_carriers": {"median_free_path_nm": 4.5, "median_speed_km_per_s": 2.9, "median_lifetime_ps": 1.6, "percent_of_heat_capacity_that_carries_half_the_heat": 0.98}, "frequency_below_which_heat_is_carried_cm-1": {"50%": 68, "90%": 440}, "percent_of_heat_by_frequency_cm-1": {"0 to 100": 62, "100 to 200": 15, "200 to 300": 8, "300 to 400": 4, "400 to 500": 4, "500 to 600": 1, "600 to 700": 2, "over 700": 5}, "percent_of_heat_by_branch": {"1": 20, "2": 23, "3": 20, "4": 4, "5": 2, "6": 2, "7 to 36": 29}, "modes_that_carry_the_most_heat": [{"branch": 3, "at": "q = (0, 0, 1/7)", "equivalent_wavevectors": 2, "frequency_cm-1": 41, "speed_km_per_s": 6.1, "lifetime_ps": 10, "percent_of_heat": 4.2}, {"branch": 1, "at": "q = (0, 0, 1/7)", "equivalent_wavevectors": 2, "frequency_cm-1": 22, "speed_km_per_s": 3.7, "lifetime_ps": 15, "percent_of_heat": 2.3}, {"branch": 2, "at": "q = (0, 1/9, 0)", "equivalent_wavevectors": 2, "frequency_cm-1": 31, "speed_km_per_s": 4.3, "lifetime_ps": 9.7, "percent_of_heat": 2.2}, {"branch": 3, "at": "q = (0, 1/9, 0)", "equivalent_wavevectors": 2, "frequency_cm-1": 48, "speed_km_per_s": 6.4, "lifetime_ps": 4.1, "percent_of_heat": 2.1}, {"branch": 1, "at": "q = (0, 1/9, 1/7)", "equivalent_wavevectors": 4, "frequency_cm-1": 28, "speed_km_per_s": 3.1, "lifetime_ps": 10, "percent_of_heat": 2.1}, {"branch": 3, "at": "q = (1/5, 0, 0)", "equivalent_wavevectors": 2, "frequency_cm-1": 42, "speed_km_per_s": 5.1, "lifetime_ps": 5.2, "percent_of_heat": 2.0}, {"branch": 1, "at": "q = (1/5, 1/9, 0)", "equivalent_wavevectors": 4, "frequency_cm-1": 33, "speed_km_per_s": 3.0, "lifetime_ps": 9.0, "percent_of_heat": 1.9}, {"branch": 3, "at": "q = (1/5, 1/9, 0)", "equivalent_wavevectors": 4, "frequency_cm-1": 62, "speed_km_per_s": 5.7, "lifetime_ps": 2.2, "percent_of_heat": 1.7}], "heat_capacity_weighted_anharmonic_linewidth_percent_of_frequency": 5.4, "cubic_forces_at_classical_thermal_displacements_percent_of_harmonic": 19, "four_phonon_percent_of_heat_carrying_phonons_scattering": 19, "tunnelling_percent_of_conductivity": 31}, "ground_state": {"method": "r²SCAN+U", "program": "dft", "energy_above_hull_meV_per_atom": 25, "magnetic_order": "antiferromagnetic"}, "notes_on_the_results": {"notes": ["The direction of the lowest principal value lies 33° from a.", "The forces are those of the antiferromagnetic state that was calculated, at 0 K. Its spins or orbitals then have less symmetry than the crystal, so the fit averages the force constants over their domains, and misses the harmonic forces by 0.3%. Heat that the spins carry is left out, and so is their scattering of phonons. That scattering would lower the lattice's part, above all where the spins are disordered. In our test at 300 K, MnF₂, MnO and MnTe, and NiO and Fe₂O₃ with a U, came out at 0.7 to 1.4 times their measured conductivities, but Cr₂O₃ at 3.4 times.", "The conductivity would be 19% higher without four-phonon scattering, and unchanged in the relaxation-time approximation.", "Our own correction for the longest sound waves, which phono3py's mesh samples poorly, gives 10% of the conductivity.", "The grains' walls are taken to scatter every phonon. The conductivity in grains includes 0.54 W/(m K) of tunnelling, which was calculated again with the walls' scattering added to the modes' widths. The values by axis within one grain include tunnelling.", "Tunnelling isn't calculated again for the mean values without four-phonon scattering and with one isotope of each element, but is held at 0.54 W/(m K).", "By the fitted force constants, the lowest optical mode at Γ is 95 cm⁻¹, moving the atoms mostly along a, with 61% of its kinetic energy on La, 19% on O and 13% on Ti; and the lowest mode of the waves that double the cell, at q = (1, 0, 1/2), is 54 cm⁻¹, moving the atoms mostly along b, with 72% of its kinetic energy on La and 23% on O. A mode can be low because its atoms are heavy, so these shares needn't show which atom is held most loosely.", "At 600 K its phonons are strongly damped. Heat then also shifts their frequencies, which is left out, and can change the value by a third or more.", "A separate calculation of its harmonic spectrum, by frozen waves, found no imaginary mode at its own wavevectors."]}, "run_times": {"this_property": ["Drawing of randomly displaced supercells: 2 s on 4 vCPUs (Intel Xeon).", "r²SCAN+U single point, 74 runs (spin-polarised): from 15 s (72 atoms, 4 k-points) to 81 s (120 atoms, 6 k-points) on 16 vCPUs, summing to 47 min.", "PBEsol+U single point, 3 runs (24 atoms, spin-polarised): from 11 s (36 k-points) to 28 s (128 k-points) on 16 vCPUs (AMD EPYC), summing to 51 s.", "PBEsol+U single point, 2 runs (24 atoms, 16 k-points, spin-polarised, light settings): 13 to 20 s each on 4 vCPUs (AMD EPYC).", "PBEsol+U search for the lowest filling of the orbitals, 2 runs (24 atoms, 12 k-points, spin-polarised, light settings): 16 to 63 s each on 4 vCPUs (AMD EPYC).", "PBEsol+U relaxation (24 atoms, 36 k-points, spin-polarised, 7 steps): 26 s on 16 vCPUs (AMD EPYC).", "PBEsol+U single point with band energies, 3 runs (24 atoms, 128 k-points, spin-polarised): from 29 s (bands at 15 k-points) to 59 s (bands at 133 k-points) on 16 vCPUs (AMD EPYC), summing to 2.0 min.", "PBEsol+U DFPT permittivity and Born charges with their ground state (24 atoms, 36 k-points, further k-points of its own for the field's response, spin-polarised): 65 s on 16 vCPUs (AMD EPYC).", "phono3py and FourPhonon, phonon Boltzmann transport with three-phonon scattering and randomly sampled four-phonon processes, after a fit of force constants to given forces (12 atoms, 630 three-phonon q-points): 7.7 min on 16 vCPUs (AMD EPYC).", "Together these used 16 vCPU-hours."]}}